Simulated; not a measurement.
{"formula": "Ca6AuBi5", "space_group": "Cmmm", "property": "Mössbauer parameters", "of": {"nucleus": "197Au"}, "method": {"name": "r²SCAN+rVV10", "program": "dft", "known_error": "Those of linear gold(I) were 11 to 38% too small, and those of square-planar gold(III) up to 1.9 mm/s off, most of all where the measured one is near zero."}, "notes": ["Spin–orbit coupling is left out, which can move the gradients at and beside Au and Bi. In our tests it moved some heavy elements' by next to nothing, and Bi's in Bi₂Se₃ by over half.", "Where the asymmetry is near 1, the signs and Vzz's axis say little.", "The line was fitted to shifts from −1.47 to +2.45 mm/s, so one outside that range may be further off."], "values": {"sites": {"Au": {"isomer_shift_mm_per_s": null, "quadrupole_splitting_mm_per_s": 0.46, "Vzz_1e21_V_per_m2": 3.92, "asymmetry": 0.84, "Vzz_axis": "along b"}}}, "structure": {"cell": {"a": 5.589, "b": 16.778, "c": 7.481}, "sites": [["Ca", "4k", 0, 0, 0.2436], ["Ca", "8n", 0, 0.3393, 0.2411], ["Au", "2b", 0.5, 0, 0], ["Bi", "2c", 0.5, 0, 0.5], ["Bi", "4i", 0, 0.1622, 0], ["Bi", "4j", 0, 0.1692, 0.5]], "relaxed_in": "r²SCAN+rVV10", "starting_structure": "a calculated one from the Alexandria database"}, "ground_state": {"method": "r²SCAN+rVV10", "program": "dft", "energy_above_hull_meV_per_atom": 116, "magnetic_order": "none"}, "notes_on_the_results": {"notes": ["The parameters are for atoms at rest. Velocities are for the γ ray of 77.3 keV. The splitting has the sign of eQVzz, for the ground level's tabulated quadrupole moment Q of +547 mb (Stone, IAEA, INDC(NDS)-0833, 2021).", "At Au the isomer shift comes out as +7.16 mm/s.", "By Löwdin's projections in the DFT code, Au's d orbitals hold 9.76 electrons, and dxy + dx²−y² − (dxz + dyz)/2 − dz² is +0.01, with z along the axis of Vzz. These counts move charge from anions to cations, so they compare only between sites with like neighbours, and to about 0.03 electron. A positive imbalance makes Vzz more positive, but uneven p orbitals, which aren't counted, often outweigh it.", "The isomer shift is against a source in Pt, from the density at the nucleus by a straight line that is fitted to the measured shifts of 12 sites. It misses those by nearly a fifth of their range, so the shift isn't given as a value."]}, "run_times": {"this_property": ["r²SCAN+rVV10 single point with electric field gradients (12 atoms, 540 k-points): 3.6 min on 4 vCPUs (Intel Xeon).", "r²SCAN+rVV10 single point with electric field gradients on a coarser k-mesh as a check (12 atoms, 270 k-points): 28 s on 4 vCPUs (Intel Xeon).", "r²SCAN+rVV10 single point (12 atoms, 270 k-points): 35 s on 16 vCPUs (Intel Xeon).", "Together these used 26 vCPU-minutes."]}}